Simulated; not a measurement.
{"material": "amorphous Ge₅Te₈₁Se₁₄", "nominal_atomic_percent": {"Ge": 5.0, "Se": 14.0, "Te": 81.0}, "how_its_cells_were_made": "A learned potential (a NEP) cooled 6 melts of about 100 atoms (starting temperature 1200 K) at 0.7 K/ps, under 0.3 GPa, and another, PET-MAD, annealed them. VASP, in r²SCAN+rVV10 without spin, then relaxed each glass's atoms and volume at 0 K. The melts were cooled under a load, which was chosen to bring six trial glasses near their measured densities. So fast a quench leaves more disorder than a real glass has, and the composition may really crystallise or unmix.", "cells": 6, "density": {"method": "The volume that VASP's r²SCAN+rVV10 gave after the learned potential's quench.", "known_error": "It was about 4% under the measured density in 32 chalcogenide glasses and films.", "g_per_cm3": 5.54}, "thermal_conductivity": {"method": "Calculated by the harmonic theory of Allen and Feldman, in r²SCAN+rVV10 without spin, by our plane-wave PAW DFT code. That relaxed each cell's atoms again at its volume, to 0.003 eV/Å, and found its force constants by perturbation theory, at 300 eV and Γ. They were interpolated to 4×4×4 wavevectors, with the long-ranged forces of the Born charges. Those forces are left out in cells 1, 2, 3, 4 and 5, and the levels there are smeared by 0.05 eV. A mode's diffusivity sums its couplings to the others by the heat flux, and we gave that sum's delta function a Gaussian's standard deviation of 0.26 to 0.27 meV, which is four spacings of the lower half of the modes. The modes have Bose–Einstein statistics, and the structure is frozen at every temperature. Anharmonicity, the long free paths of sound waves, any electrons' heat and a film's interfaces are left out.", "known_error": "It usually reads low, and it failed its check on changes. For about 35 chalcogenide glasses and films at room temperature, it gave a median of about 0.75 of the measured value, and 0.6 to 1.15 for eight in ten. Most bulk selenides read about 0.7, as did Ge₂Sb₂Te₅, the best-measured film, while one laboratory's films and two Te-rich glasses mostly read high. It followed the changes among bulk Ge–Ga–Se glasses, but among like tellurides it did worse than assuming none. Other temperatures are unchecked, and many such glasses soften or crystallise below 600 K.", "numerical_tests": "In tests on about ten chalcogenide cells, another k-point moved the value at 300 K by up to 4%, and the recommended 500 eV by about 1% at most. Leaving out the Born charges' forces lowered it by 2 to 6%. VASP's force constants, with our own sum, gave 7% more in one cell. Twice the atoms moved GeSe₂'s by −1 ± 3%.", "cautions": ["Some of these results are doubtful; see the notes after them."], "at_300_k_w_per_m_k": 0.139, "its_standard_error_over_the_cells": 0.003, "by_cell_at_300_k_w_per_m_k": {"1": 0.143, "2": 0.129, "3": 0.141, "4": 0.144, "5": 0.145, "6": 0.131}, "thermal_diffusivity_at_300_k_mm2_per_s": 0.122, "by_temperature_w_per_m_k": {"100 K": 0.132, "150 K": 0.136, "200 K": 0.138, "250 K": 0.139, "300 K": 0.139, "400 K": 0.14, "500 K": 0.14, "600 K": 0.14}, "notes_on_the_results": {"cautions": ["In cell 5, some interpolated modes away from Γ are imaginary, and are left out.", "Cell 1: Its response to a field was very uneven, or off by over 10% by the program's estimate, so it was run again without the field.", "Cell 2: Its response to a field was very uneven, or off by over 10% by the program's estimate, so it was run again without the field."]}}, "minimum_thermal_conductivity": {"method": "Cahill and Pohl's formula, for comparison, with the speeds of sound from Voigt's averages of VASP's r²SCAN+rVV10 elastic constants. For those a learned potential proposed how the ions follow a strain.", "known_error": "It reads high. For about 35 chalcogenides, the value at 300 K was a median 1.3 times the measured one, and 1.1 to 2.1 for eight in ten. Such cells' Young's moduli average about 14% under the measured ones, so the speeds are probably a little low.", "longitudinal_and_transverse_speeds_km_per_s": [2.15, 1.13], "at_300_k_w_per_m_k": 0.23, "at_high_temperature_w_per_m_k": 0.23}, "thermodynamics": {"method": "Our harmonic sums over the same r²SCAN+rVV10 modes of our DFT code, at constant volume.", "known_error": "They weren't checked against measurements. They leave out anharmonicity, expansion, the glass transition and the configurational entropy.", "heat_capacity_j_per_g_k": {"100 K": 0.176, "150 K": 0.193, "200 K": 0.2, "250 K": 0.204, "300 K": 0.206, "400 K": 0.208, "500 K": 0.209, "600 K": 0.21}, "vibrational_entropy_at_300_k_j_per_k_and_mole_of_atoms": 50.3, "zero_point_energy_mev_per_atom": 17.8}, "vibrations": {"method": "Our sums over the same harmonic r²SCAN+rVV10 modes and Allen–Feldman diffusivities of our DFT code, with the cells pooled. A participation ratio is 1 where all atoms share a mode's energy equally.", "known_error": "They weren't checked against measurements. In four cells of various glasses, VASP's wavenumbers agreed within about 5 cm⁻¹ (root mean square). So small a cell describes the lowest band poorly, and overstates a localised mode's participation ratio.", "columns": ["per cent of the modes", "their mean diffusivity in mm²/s", "per cent of the conductivity at 300 K", "their mean participation ratio at Γ", "per cent of the infrared intensity at Γ, by the Born charges of cell 6"], "by_wavenumber_per_cm": {"0 to 20": [4.3, 0.408, 14.7, 0.44, 2.2], "20 to 40": [14.0, 0.257, 30.2, 0.49, 5.3], "40 to 60": [16.4, 0.183, 25.1, 0.49, 8.3], "60 to 80": [15.5, 0.123, 16.0, 0.42, 14.4], "80 to 100": [11.5, 0.071, 6.7, 0.31, 14.9], "100 to 120": [6.7, 0.04, 2.2, 0.17, 14.1], "120 to 140": [6.7, 0.033, 1.8, 0.15, 7.7], "140 to 160": [8.9, 0.03, 2.1, 0.17, 9.7], "160 to 180": [7.7, 0.018, 1.1, 0.12, 7.6], "180 to 200": [2.4, 0.003, 0.1, 0.04, 2.9], "200 to 220": [1.6, 0.002, 0.0, 0.03, 3.4], "220 to 240": [1.2, 0.001, 0.0, 0.03, 2.9], "240 to 260": [1.1, 0.002, 0.0, 0.04, 2.3], "260 to 280": [1.6, 0.001, 0.0, 0.03, 3.5], "280 to 300": [0.6, 0.0, 0.0, 0.03, 0.9], "300 to 320": [0.1, 0.0, 0.0, 0.04, 0.0]}}, "run_times": ["r²SCAN+rVV10 relaxation, perturbation theory with a field and Allen–Feldman sums in our DFT code, 3 runs (100 atoms): 3,669 to 4,072 s each on 16 vCPUs (AMD EPYC).", "r²SCAN+rVV10 relaxation, perturbation theory and Allen–Feldman sums in our DFT code, 5 runs (100 atoms): 3,506 to 3,704 s each on 16 vCPUs (AMD EPYC)."]}